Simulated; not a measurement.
{"formula": "FeNi9Si2", "space_group": "P4/mmm", "property": "magnetic moments under pressure", "method": {"name": "r²SCAN, from cells of slightly less and more volume with the shape and atoms relaxed, at 0 K", "program": "dft", "known_error": "In our tests of r²SCAN on three strongly magnetic metals, the net moment's fall with pressure was within 12% of the measured one in two of them, but three times too small in YFe₂, and in 29 crystals whose d ln m/d ln V was 1 or more, another meta-GGA found no magnetic order in half, and typically differed by a factor of two in the rest."}, "notes": ["The remaining notes are on the crystal's structure and ground state.", "r²SCAN puts the magnetic metals Cr, Fe and Co too low in energy beside many of their compounds, so one that has been made can seem unstable, most of all where that element is among its competing phases.", "r²SCAN can give a metal moments that are too large, or that the real one lacks, and can choose the wrong order."], "caution": "The crystal's structure or ground state is in some doubt; see the notes after the results.", "structure": {"cell": {"a": 3.49, "c": 10.41}, "sites": [["Fe", "1a", 0, 0, 0], ["Ni", "1c", 0.5, 0.5, 0], ["Ni", "2e", 0, 0.5, 0.5], ["Ni", "2h", 0.5, 0.5, 0.3356], ["Ni", "4i", 0, 0.5, 0.1694], ["Si", "2g", 0, 0, 0.3346]], "relaxed_in": "r²SCAN", "starting_structure": "a calculated one from the Alexandria database"}, "values": {"log_moment_slope_with_log_volume": 0.64, "hydrostatic_bulk_modulus_GPa": 229}, "ground_state": {"method": "r²SCAN", "program": "dft", "energy_above_hull_meV_per_atom": 15, "magnetic_order": "ferromagnetic", "kind_of_order_is_decided_in_this_method": false}, "notes_on_the_results": {"notes": ["With 2% less and more volume (steps of 0.02 in ln V), and the shape and atoms relaxed, in the same magnetic order, the pressure changes by +4.79 and −4.36 GPa, which is a bulk modulus of 229 GPa. Each 1% of volume changes a by 0.34% and c by 0.32%.", "The integral of the spin density's size, which is 0.64 μB per atom, changes by −1.27% when squeezed and by +1.28% when stretched, so d ln m/d ln V is 0.64. The net moment changes by −0.037 and +0.036 μB per formula unit.", "The remaining notes are on the crystal's structure and ground state.", "The magnetic order is undecided, since the lowest states are too close to rank with confidence."]}, "run_times": {"this_property": ["r²SCAN relaxation in a fixed cell, 5 runs (12 atoms, 726 k-points, spin-polarised): from 15 s (2 steps) to 92 s (3 steps) on 16 vCPUs, summing to 3.5 min."]}}